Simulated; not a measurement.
{"formula": "Ba3(BO3)2", "space_group": "R-3c", "property": "band gap", "method": {"name": "HSE06, without phonons or spin–orbit coupling, but for the values that name the coupling", "program": "dft"}, "notes": ["HSE06's band edges were sought on its k-mesh, at points where the ground state's bands lie at or near their edges, and where its own levels pointed to a narrower gap. So a place that symmetry doesn't fix is usually taken from those bands, and is only rough.", "Coordinates of k are in the reciprocal axes of the conventional cell."], "caution": "The crystal's structure or ground state is in some doubt; see the notes after the results.", "structure": {"cell": {"a": 9.518, "c": 13.515}, "sites": [["Ba", "18e", 0.3487, 0, 0.25], ["B", "12c", 0, 0, 0.114], ["O", "36f", 0.0059, 0.1491, 0.3864]], "relaxed_in": "r²SCAN", "starting_structure": "a calculated one from the Materials Project"}, "values": {"band_gap_eV": 6.02, "gap_type": "indirect", "valence_top_at": "near k = (0, 0.07, 1.19)", "conduction_bottom_at": "Γ", "least_direct_gap_eV": 6.08, "least_direct_gap_at": "Γ", "band_gap_with_spin_orbit_eV": 6.02}, "ground_state": {"method": "r²SCAN", "program": "dft", "energy_above_hull_meV_per_atom": 7, "band_gap_eV": 4.93, "magnetic_order": "none"}, "notes_on_the_results": {"notes": ["Spin–orbit coupling doesn't change the gap in r²SCAN on this structure, and so is taken not to change HSE06's.", "The remaining notes are on the crystal's structure and ground state.", "The crystal lies 7 meV per atom above another structure of this formula, one from our own calculations in space group C2/c."], "on_the_method": {"known_error": "In our tests on 19 crystals other than halides to which it gave over 6 eV, HSE06 missed the measured gap, mostly an edge of absorption, by 0.65 eV on average, and was usually too narrow."}}, "run_times": {"this_property": ["HSE06 single point with band energies (22 atoms, 3×3×3 k-mesh, bands at 6 k-points): 19 s on 16 vCPUs (AMD EPYC).", "r²SCAN+SOC single point with band energies (22 atoms, 32 k-points, with a search for the band edges over many further k-points): 17 s on 16 vCPUs (AMD EPYC).", "Together these used 9.6 vCPU-minutes.", "Of these, the runs added for a study of the band edges with spin–orbit coupling (methods run: r²SCAN+SOC) used 4.5 vCPU-minutes.", "A calculation may also rest on runs that weren't added for it."]}}